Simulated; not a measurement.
{"formula": "Ba3In2I8", "space_group": "C2/m", "property": "orbital make-up of the electronic states", "method": {"name": "r²SCAN+rVV10, with Löwdin's projections of the states", "program": "our DFT code", "known_error": "In our tests on 61 crystals, our DFT code and VASP agreed within 0.05 eV on a centre and 1 point on a share nine times in ten, but another choice of orbitals often changes a share by 10 to 60% of itself, and typically moves a centre by 0.1 eV, or by 0.3 for an early metal's d and 0.7 for a metal's p."}, "notes": ["Our DFT code projects the states on free atoms' orbitals, made orthogonal by Löwdin's method, and our own script averages over energy, so counts and shares are approximate.", "A shell's centre is the mean energy of the middle 80% of its filled states, over all its element's atoms, and its marks are the means around their 10% and 90% points. Its count includes its share of the bonds, so a formally empty shell has one too.", "Energies are from the valence-band top, and states are counted down to −17 eV. A shell may have gaps between its marks, so its centre is a mean and needn't be a level. Weight in a distant band can pull a mark far out, and the centre too.", "The shares of the highest filled and the lowest empty state are means over any states that are degenerate with them. Those within 0.3 eV can differ, since a flatter band nearby can outweigh that state.", "The rest of the states lies in shells that aren't named, such as most elements' outer s, or in no orbital, as between the atoms. Most metals' empty p shells aren't projected on, so their neighbours' counts and shares take in part of that weight.", "The empty d shell of Ba is projected on for the shares, and not for the counts.", "The d shell of Ba is wide enough to take in part of the neighbours' states, so its weight in the filled states can be too high.", "These states are calculated without spin–orbit coupling, which would split Ba 5p, I 5p and In 5p.", "The remaining notes are on the crystal's structure and ground state.", "The gap of a halide in r²SCAN+rVV10 is typically 25 to 35% too narrow, by our tests."], "structure": {"cell": {"a": 14.778, "b": 10.177, "c": 8.664, "beta": 90.11}, "sites": [["Ba", "2a", 0, 0, 0], ["Ba", "4h", 0, 0.253, 0.5], ["In", "4i", 0.2804, 0, 0.9862], ["I", "4i", 0.126, 0, 0.3354], ["I", "4i", 0.3699, 0, 0.6455], ["I", "8j", 0.1302, 0.2362, 0.8281]], "relaxed_in": "r²SCAN+rVV10", "starting_structure": "a calculated one from the Alexandria database"}, "values": {"filled_shells": {"Ba 5p": {"electrons_per_atom": 6.0, "centre_eV": -12.91, "lower_mark_eV": -13.2, "upper_mark_eV": -11.8}, "In 5s": {"electrons_per_atom": 2.0, "centre_eV": -2.65, "lower_mark_eV": -4.2, "upper_mark_eV": -0.2}, "In 5p": {"electrons_per_atom": 1.0, "centre_eV": null, "lower_mark_eV": null, "upper_mark_eV": -1.7}, "I 5p": {"electrons_per_atom": 5.6, "centre_eV": -1.81, "lower_mark_eV": -2.7, "upper_mark_eV": -1.0}}, "shares_within_0.3_eV_of_the_valence_band_top_percent": {"I 5p": 56, "In 5s": 36, "Ba 5d": 4, "In 5p": 1, "the rest": 3}, "shares_within_0.3_eV_of_the_conduction_band_bottom_percent": {"In 5p": 52, "Ba 5d": 28, "I 5p": 7, "In 5s": 1, "the rest": 11}, "shares_of_the_highest_filled_state_percent": {"I 5p": 60, "In 5s": 35, "Ba 5d": 2, "In 5p": 1, "the rest": 2}, "shares_of_the_lowest_empty_state_percent": {"In 5p": 54, "Ba 5d": 27, "I 5p": 4, "In 5s": 1, "the rest": 14}}, "ground_state": {"method": "r²SCAN+rVV10", "program": "our DFT code", "energy_above_hull_meV_per_atom": 120, "magnetic_order": "none"}, "notes_on_the_results": {"notes": ["Part of In 5p lies far down, among the s bands, which pull its lower mark down to −12.0 eV, and can pull its centre too, which comes out at −3.61 eV, so neither is given as a value.", "The highest energy at which Ba 5p holds most of the states is −12.77 eV, and the next band begins 0.60 eV above that."]}, "run_times": {"this_property": ["Our DFT code, r²SCAN+rVV10 single point with density of states, 2 runs (13 atoms, 3×3×3 k-mesh, 7×7×7 k-mesh for the density of states): 68 s to 1.8 min each on 16 vCPUs (Intel Xeon).", "Of these, the runs added for the analysis of the shells (methods run: r²SCAN+rVV10) used 18 vCPU-minutes.", "Of these, the runs added for the analysis of the band edges (methods run: r²SCAN+rVV10) used 29 vCPU-minutes.", "A calculation may also rest on runs that weren't added for it."]}}